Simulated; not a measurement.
{"formula": "Pd8Au2Te", "space_group": "C2/m", "property": "Mössbauer parameters", "of": {"nucleus": "197Au"}, "method": {"name": "r²SCAN", "program": "dft", "known_error": "Those of linear gold(I) were 11 to 38% too small, and those of square-planar gold(III) up to 1.9 mm/s off, most of all where the measured one is near zero."}, "notes": ["Spin–orbit coupling is left out, which can move the gradients at and beside Au and Te. In our tests it moved some heavy elements' by next to nothing, and Bi's in Bi₂Se₃ by over half."], "structure": {"cell": {"a": 14.291, "b": 4.115, "c": 6.121, "beta": 103.31}, "sites": [["Pd", "4i", 0.0899, 0, 0.4516], ["Pd", "4i", 0.178, 0, 0.9088], ["Pd", "4i", 0.3579, 0, 0.8154], ["Pd", "4i", 0.4579, 0, 0.2704], ["Au", "4i", 0.2753, 0, 0.3596], ["Te", "2a", 0, 0, 0]], "relaxed_in": "r²SCAN", "starting_structure": "a calculated one from the Alexandria database"}, "values": {"sites": {"Au": {"isomer_shift_mm_per_s": null, "quadrupole_splitting_mm_per_s": -0.05, "Vzz_1e21_V_per_m2": -0.47, "asymmetry": 0.47, "Vzz_axis": "towards a neighbouring Pd"}}}, "ground_state": {"method": "r²SCAN", "program": "dft", "energy_above_hull_meV_per_atom": 6, "magnetic_order": "none"}, "notes_on_the_results": {"notes": ["The parameters are for atoms at rest. Velocities are for the γ ray of 77.3 keV. The splitting has the sign of eQVzz, for the ground level's tabulated quadrupole moment Q of +547 mb (Stone, IAEA, INDC(NDS)-0833, 2021).", "At Au the isomer shift comes out as +0.73 mm/s.", "At Au, a coarser mesh of k-points changes the quadrupole splitting by 0.01 mm/s.", "By Löwdin's projections in the DFT code, Au's d orbitals hold 9.73 electrons, and dxy + dx²−y² − (dxz + dyz)/2 − dz² is 0.00, with z along the axis of Vzz. These counts move charge from anions to cations, so they compare only between sites with like neighbours, and to about 0.03 electron. A positive imbalance makes Vzz more positive, but uneven p orbitals, which aren't counted, often outweigh it.", "The isomer shift is against a source in Pt, from the density at the nucleus by a straight line that is fitted to the measured shifts of 12 sites. It misses those by nearly a fifth of their range, so the shift isn't given as a value."]}, "run_times": {"this_property": ["r²SCAN single point with electric field gradients (11 atoms, 1,280 k-points): 38 s on 16 vCPUs (Intel Xeon).", "r²SCAN single point with electric field gradients on a coarser k-mesh as a check (11 atoms, 540 k-points): 47 s on 4 vCPUs (Intel Xeon).", "r²SCAN single point (11 atoms, 540 k-points): 17 s on 16 vCPUs (AMD EPYC).", "Together these used 18 vCPU-minutes."]}}